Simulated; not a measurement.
{"title": "Si₂H₆(g) → Si₂H₅* + H*, at the two atoms of one dimer (bare Ge and bare Ge) on Si₀.₅Ge₀.₅(001)-2×1, strained to the lattice of Si (−2.0%)", "sort": "dissociative adsorption", "process": "epitaxy on Si₀.₅Ge₀.₅ from the vapour, or its doping, pretreatment or contamination", "equation": "Si₂H₆(g) → Si₂H₅* + H*", "surface": "Si₀.₅Ge₀.₅(001)-2×1, strained to the lattice of Si (−2.0%): rows of dimers, eight to a cell. It is clean. The site is the two atoms of one dimer (Ge and Ge), which are bare. In the equation, * marks a group on the surface.", "molecules": ["disilane"], "series": [{"series": "dissociative adsorption, as the crystal changes (reaction: Si₂H₆(g) → Si₂H₅* + H*; face: (001)-2×1; cover of the other sites: none; strain: that of growth on Si; at the two atoms of one dimer (bare Ge and bare Ge))", "what_changes": "the crystal", "here": "Si₀.₅Ge₀.₅"}, {"series": "dissociative adsorption, as the site's atoms change (reaction: Si₂H₆(g) → Si₂H₅* + H*; crystal: Si₀.₅Ge₀.₅; face: (001)-2×1; cover of the other sites: none; site: the two atoms of one dimer; strain: that of growth on Si)", "what_changes": "the site's atoms", "here": "at the two atoms of one dimer (bare Ge and bare Ge)"}, {"series": "dissociative adsorption, as the reaction changes (crystal: Si₀.₅Ge₀.₅; face: (001)-2×1; cover of the other sites: none; strain: that of growth on Si; at the two atoms of one dimer (bare Ge and bare Ge))", "what_changes": "the reaction", "here": "Si₂H₆(g) → Si₂H₅* + H*"}], "method": {"slab": "The slab has 7 atomic layers, and was built, before its strain, at the weighted mean of the r²SCAN+rVV10 lattice constants of Si and Ge. Its atoms are in one fixed random arrangement, apart from the site's, and other arrangements would give other values. Its lowest two layers are held, as is the underside's ending of H. The top's reconstruction and cover were chosen, and weren't tested against others. For this record DFT relaxed all but the 64 held atoms of the slab's 144 (Ge₅₇Si₅₅H₃₂), in a periodic cell of 15.37 by 15.37 Å at 90° (2.36 nm²) that is 27.5 Å high.", "dft": "Plane-wave PAW DFT in our DFT code, with a cutoff of 510 eV (around which the plane waves fade out), the single k-point (0.25, 0.25), Gaussian smearing of 0.02 eV and a dipole correction. Each gas is one molecule in a box, at the same cutoff. Structures were converged on r²SCAN+rVV10's own forces, to 0.03 eV/Å unless a doubt says otherwise, by our optimiser, in which a learned potential only chooses the next point. Each energy is then a single point with a search for lower electronic states, magnetic ones included. The values in HSE06-D3(BJ), rev-vdW-DF2 and RPBE are such single points on r²SCAN+rVV10's structures, and not those methods' own minima or saddles. RPBE has no dispersion term, so can put a state that dispersion binds, as it does a large adsorbed molecule, far too high.", "search": "Paths were searched with the potential PET-MAD (PET-MAD-S 1.6, learned from r²SCAN without spin), with D3(BJ) added. From 2 choices of reacting atoms it relaxed 222 poses with the bonds half made, tried to climb from 37 of them to saddles, and drove the bonds from 20 other starts, and found 17 paths, repeats included. Some of those tries were on this slab with its other bare atoms of group IV capped by H, since the potential can let them catch the fragments. A saddle from there was only a first guess on the bare slab. 3 of the lowest paths were then tried in DFT. The record gives one that runs downhill from the gas if there is one, and otherwise the lowest, preferring those without side reactions. Each saddle has a negative curvature in DFT, and was followed down on both sides. A lower path, or another reaction altogether, may exist. Any barrier between the gas and the path's start wasn't searched for in DFT.", "zero_point_terms": "They are harmonic, from the vibrations of 14 atoms at and around the reacting bonds, with all the others held. Each is for r²SCAN+rVV10's own states, and needn't suit a method whose value is between others.", "warnings": "The optimiser's points go through the program's interface for dynamics, which can warn of a trajectory's energy whenever the search jumps to an unrelated structure. A real change of electronic state at a given structure shows against its single point, and is then listed as a doubt."}, "known_errors": ["This sort of step missed our check against measurements. Against 3 measured activation energies of hydrides' and HCl's sticking on Si(001) and Ge(001), with zero-point terms added and the lowest of our mechanisms for each, r²SCAN+rVV10 was off by 0.33 eV on average (98% of their mean size), and too low in each. On the same structures the error was 0.26 eV (77%) in HSE06-D3(BJ), 0.21 eV (62%) in rev-vdW-DF2, 0.19 eV (57%) in RPBE. An apparent activation energy of sticking is only a rough measure of the saddle's energy from the gas.", "In 94 random steps of this kind, a second search with two to four times the tries found a path more than 0.1 eV lower, or one with no barrier, in 6, where barriers averaged 1.0 eV. Six slower ones hadn't ended, and neither search can find a mechanism that wasn't among its routes.", "On our structures, mostly of non-metals, VASP's single points repeated 133 of r²SCAN+rVV10's barriers to 0.008 eV on average (1% of their mean size), and 159 reaction energies to 0.012 eV (1%). A finer k-mesh moved such values by under 0.01 eV on average (under 1%), and by 0.17 eV at most.", "Energies are electronic ones, extrapolated to no smearing, with no zero-point, thermal or entropy terms and no spin–orbit coupling. They hold for this slab and coverage, and the slab's size wasn't varied for this case."], "reacting_bonds": {"site_and_mechanism": "Si₂H₅ goes to a surface Ge atom and H to the other", "bonds_to_form": ["Si146–Ge11", "H147–Ge12"], "bonds_to_break": ["Si146–H147"]}, "outcome": "One saddle was found on the path.", "values": [{"quantity": "barrier", "definition": "The energy of the saddle less that of the adsorbed complex. The path itself starts 0.05 eV above the latter, and no barrier between those two was calculated.", "eV": {"r²SCAN+rVV10": 0.5, "HSE06-D3(BJ)": 0.62, "rev-vdW-DF2": 0.64, "RPBE": 0.6}, "agreement": "The slab's 3 methods with dispersion span 0.14 eV, or 28% of r²SCAN+rVV10's value.", "zero_point_term_to_add_eV": {"r²SCAN+rVV10": -0.04}}, {"quantity": "saddle's energy from the gas", "definition": "The energy of the saddle less that of the reactants apart. It's negative where the saddle lies below the gas's level.", "eV": {"r²SCAN+rVV10": -0.14, "HSE06-D3(BJ)": -0.21, "rev-vdW-DF2": 0.09, "RPBE": 0.8}, "agreement": "The slab's 3 methods with dispersion disagree on the sign, and span 0.30 eV, or 214% of r²SCAN+rVV10's value. RPBE, without dispersion, has the opposite sign to r²SCAN+rVV10.", "zero_point_term_to_add_eV": {"r²SCAN+rVV10": -0.02}}, {"quantity": "reverse barrier", "definition": "The energy of the saddle less that of the path's end.", "eV": {"r²SCAN+rVV10": 1.75, "HSE06-D3(BJ)": 1.85, "rev-vdW-DF2": 1.58, "RPBE": 1.54}, "agreement": "The slab's 3 methods with dispersion span 0.27 eV, or 15% of r²SCAN+rVV10's value.", "zero_point_term_to_add_eV": {"r²SCAN+rVV10": -0.04}}, {"quantity": "largest rise", "definition": "Each method's own largest rise from one state to a later one, between the reactants and the products, among the states that it calculated. In r²SCAN+rVV10 it's from the adsorbed complex to the saddle.", "eV": {"r²SCAN+rVV10": 0.5, "HSE06-D3(BJ)": 0.62, "rev-vdW-DF2": 0.64, "RPBE": 0.8}, "agreement": "The slab's 3 methods with dispersion span 0.14 eV, or 28% of r²SCAN+rVV10's value.", "zero_point_term_to_add_eV": {"r²SCAN+rVV10": -0.04}}, {"quantity": "adsorption energy", "definition": "The energy of the adsorbed complex less that of the reactants apart. It's negative where the gas binds, before it reacts. Only places near the reacting sites were searched.", "eV": {"r²SCAN+rVV10": -0.64, "HSE06-D3(BJ)": -0.83, "rev-vdW-DF2": -0.56, "RPBE": 0.19}, "agreement": "The slab's 3 methods with dispersion agree on the sign, and span 0.27 eV, or 42% of r²SCAN+rVV10's value. RPBE, without dispersion, has the opposite sign to r²SCAN+rVV10.", "zero_point_term_to_add_eV": {"r²SCAN+rVV10": 0.02}}, {"quantity": "reaction energy", "definition": "The energy of the path's end less that of the reactants apart. It's negative where the step releases energy. The product is the minimum in which this path ends, and may not be the lowest.", "eV": {"r²SCAN+rVV10": -1.89, "HSE06-D3(BJ)": -2.06, "rev-vdW-DF2": -1.5, "RPBE": -0.74}, "agreement": "The slab's 3 methods with dispersion agree on the sign, and span 0.56 eV, or 30% of r²SCAN+rVV10's value. RPBE, without dispersion, has the same sign as r²SCAN+rVV10.", "zero_point_term_to_add_eV": {"r²SCAN+rVV10": 0.02}}], "rate_constants": {"about": "log₁₀ of rates in s⁻¹ over one saddle at one site, by harmonic transition-state theory. Each takes its method's energies, and r²SCAN+rVV10's quantum vibrations of the atoms that the zero-point terms cover, with those under 50 cm⁻¹ raised to that. The spread is that of the methods with dispersion. It isn't the whole error, since tunnelling, other paths, anharmonic motion and the other atoms' entropy are left out. None is given where a barrier is too low for the theory, or from a molecule that the method binds by under 3kT. They haven't been checked against measurements, and aren't rates of growth or etching.", "tables": [{"of": "From the gas over the saddle. It's for a free site and an ideal gas at 1 Torr, and holds while adsorbed molecules mostly desorb again. None is given where they would mostly fill the site.", "rates": [{"celsius": 400, "log10_per_second": {"r²SCAN+rVV10": 1.9, "HSE06-D3(BJ)": 2.4, "rev-vdW-DF2": 0.2, "RPBE": -5.1}, "spread_in_decades": 2.2}, {"celsius": 600, "log10_per_second": {"r²SCAN+rVV10": 1.8, "HSE06-D3(BJ)": 2.1, "rev-vdW-DF2": 0.5, "RPBE": -3.6}, "spread_in_decades": 1.6}, {"celsius": 800, "log10_per_second": {"r²SCAN+rVV10": 1.7, "HSE06-D3(BJ)": 2.0, "rev-vdW-DF2": 0.7, "RPBE": -2.7}, "spread_in_decades": 1.3}, {"celsius": 1000, "log10_per_second": {"r²SCAN+rVV10": 1.7, "HSE06-D3(BJ)": 2.0, "rev-vdW-DF2": 0.8, "RPBE": -2.0}, "spread_in_decades": 1.2}]}, {"of": "From the adsorbed complex over the saddle. The molecule can desorb instead, so this doesn't rank gases by how readily they react.", "rates": [{"celsius": 400, "log10_per_second": {"r²SCAN+rVV10": 8.2, "HSE06-D3(BJ)": 7.3, "rev-vdW-DF2": 7.1, "RPBE": null}, "spread_in_decades": 1.1}, {"celsius": 600, "log10_per_second": {"r²SCAN+rVV10": 9.0, "HSE06-D3(BJ)": 8.3, "rev-vdW-DF2": 8.2, "RPBE": null}, "spread_in_decades": 0.8}, {"celsius": 800, "log10_per_second": {"r²SCAN+rVV10": 9.5, "HSE06-D3(BJ)": 8.9, "rev-vdW-DF2": 8.8, "RPBE": null}, "spread_in_decades": 0.7}, {"celsius": 1000, "log10_per_second": {"r²SCAN+rVV10": 9.8, "HSE06-D3(BJ)": 9.3, "rev-vdW-DF2": 9.3, "RPBE": null}, "spread_in_decades": 0.5}]}, {"of": "Backwards from the path's end over the saddle.", "rates": [{"celsius": 400, "log10_per_second": {"r²SCAN+rVV10": 0.0, "HSE06-D3(BJ)": -0.7, "rev-vdW-DF2": 1.3, "RPBE": 1.6}, "spread_in_decades": 2.0}, {"celsius": 600, "log10_per_second": {"r²SCAN+rVV10": 3.0, "HSE06-D3(BJ)": 2.4, "rev-vdW-DF2": 4.0, "RPBE": 4.2}, "spread_in_decades": 1.6}, {"celsius": 800, "log10_per_second": {"r²SCAN+rVV10": 4.8, "HSE06-D3(BJ)": 4.4, "rev-vdW-DF2": 5.6, "RPBE": 5.8}, "spread_in_decades": 1.2}, {"celsius": 1000, "log10_per_second": {"r²SCAN+rVV10": 6.1, "HSE06-D3(BJ)": 5.7, "rev-vdW-DF2": 6.8, "RPBE": 7.0}, "spread_in_decades": 1.1}]}]}, "notes": ["Some of this surface's bare mixed dimers have Si up, as a row's tilts were started alternating. ", "HSE06-D3(BJ)'s values are less sure, since the program warned of the surface before the step, the saddle, the path's end and the adsorbed complex (dispersion reference change)."], "states": {"about": "All of these are r²SCAN+rVV10's, unless a key names another method. An atom's number is its place in the cell, and a bonded neighbour is any atom within about 1.3 times the sum of the covalent radii, which at a saddle can be a mere contact. Energies count from the surface before the step, with any arriving gas far away. An imaginary wavenumber is from DFT's curvature along a direction that the optimiser's model gave, so its size is a lower limit. Stiff vibrations are the harmonic ones above 1300 cm⁻¹, of the atoms around the reacting bonds alone. Bader's charges are left out where their basins were doubtful, and on a slab with covalent bonds between like atoms, where their signs can mislead. Löwdin's are on another scale, and are too positive by the electrons that their orbitals miss, as their mean shows. A slab's gap and edges are those of the whole thin slab at its k-points, surface states and underside included, so they aren't the material's own. Those points omit Γ, so they can overstate even the slab's gap, and serve only to compare states. Where a molecule has no bound empty level, its LUMO is a state of its box. The dipole is the whole cell's, and is positive where its positive end is on top.", "in_order": [{"state": "the surface before the step", "is": "a minimum", "bonded_neighbours_Å": {"Ge11": "Si27 2.46, Ge23 2.50, Ge12 2.51", "Ge12": "Ge24 2.40, Ge28 2.41, Ge11 2.51"}, "loewdin_charges_e": {"Ge11": -0.11, "Ge12": 0.21, "mean of all atoms": 0.03}, "gap_eV": {"r²SCAN+rVV10": 0.77, "HSE06-D3(BJ)": 1.16}, "band_edges_from_the_vacuum_eV": {"r²SCAN+rVV10": {"highest_filled": -5.24, "lowest_empty": -4.47}, "HSE06-D3(BJ)": {"highest_filled": -5.38, "lowest_empty": -4.22}}, "dipole_e_Å": -0.21}, {"state": "the arriving gas", "is": "a molecule of Si₂H₆", "lengths_Å": {"Si146–H147": 1.48}, "stiff_vibrations_per_cm": [2209, 2214, 2215, 2216, 2224, 2225], "bonded_neighbours_Å": {"Si146": "H149 1.48, H148 1.48, H147 1.48, Si145 2.34", "H147": "Si146 1.48"}, "loewdin_charges_e": {"Si146": 0.4, "H147": -0.07, "mean of all atoms": 0.05}, "homo_lumo_gap_eV": {"r²SCAN+rVV10": 7.19, "HSE06-D3(BJ)": 7.45}}, {"state": "the adsorbed complex", "is": "a minimum off the path, the lowest that was found with the gas whole, which may lie at another site", "energy_eV": -0.64, "lengths_Å": {"Si146–H147": 1.48, "H152–Si13": 1.78, "Si145–Si13": 3.13}, "stiff_vibrations_per_cm": [1833, 2210, 2218, 2224, 2227, 2251], "bonded_neighbours_Å": {"Si13": "H152 1.78, Si29 2.33, Si25 2.34, Ge14 2.48", "Si145": "H151 1.48, H150 1.48, H152 1.56, Si146 2.34", "Si146": "H148 1.48, H149 1.48, H147 1.48, Si145 2.34", "H147": "Si146 1.48", "H152": "Si145 1.56, Si13 1.78"}, "loewdin_charges_e": {"Si13": 0.25, "Si145": 0.5, "Si146": 0.4, "H147": -0.05, "H152": -0.09, "mean of all atoms": 0.04}, "gap_eV": {"r²SCAN+rVV10": 0.84, "HSE06-D3(BJ)": 1.22}, "dipole_e_Å": 0.13, "other_bonds_since_the_reactants": "Si13–H152 formed"}, {"state": "the path's start", "is": "a minimum", "energy_eV": -0.59, "lengths_Å": {"Si146–Ge11": 3.88, "H147–Ge12": 2.98, "Si146–H147": 1.48}, "other_bonds_since_the_reactants": "Si15–H152 formed"}, {"state": "the saddle", "is": "a saddle", "energy_eV": -0.14, "lengths_Å": {"Si146–Ge11": 2.78, "H147–Ge12": 1.68, "Si146–H147": 1.76}, "angles_deg": {"H147–Si146–Ge11": 82, "Si146–H147–Ge12": 116}, "imaginary_wavenumber_per_cm": 207, "stiff_vibrations_per_cm": [1561, 1726, 2130, 2193, 2217, 2223], "bonded_neighbours_Å": {"Ge11": "Si27 2.40, Si146 2.78, Ge23 2.48, Ge12 2.52", "Ge12": "H147 1.68, Ge28 2.42, Ge24 2.45, Ge11 2.52, Si146 2.92", "Si146": "H149 1.48, H148 1.50, H147 1.76, Si145 2.35, Ge11 2.78, Ge12 2.92", "H147": "Ge12 1.68, Si146 1.76"}, "loewdin_charges_e": {"Ge11": -0.21, "Ge12": 0.14, "Si146": 0.44, "H147": -0.04, "mean of all atoms": 0.04}, "gap_eV": {"r²SCAN+rVV10": 0.78, "HSE06-D3(BJ)": 1.16}, "dipole_e_Å": 0.08, "other_bonds_since_the_reactants": "Si15–H152 formed"}, {"state": "the path's end", "is": "a minimum", "energy_eV": -1.89, "lengths_Å": {"Si146–Ge11": 2.38, "H147–Ge12": 1.54, "Si146–H147": 4.13}, "stiff_vibrations_per_cm": [1783, 2051, 2182, 2200, 2209, 2223], "bonded_neighbours_Å": {"Ge11": "Si146 2.38, Si27 2.39, Ge23 2.44, Ge12 2.49", "Ge12": "H147 1.54, Ge24 2.42, Ge28 2.43, Ge11 2.49", "Si146": "H148 1.49, H149 1.49, Si145 2.35, Ge11 2.38", "H147": "Ge12 1.54"}, "loewdin_charges_e": {"Ge11": -0.04, "Ge12": 0.1, "Si146": 0.29, "H147": -0.02, "mean of all atoms": 0.03}, "gap_eV": {"r²SCAN+rVV10": 0.77, "HSE06-D3(BJ)": 1.15}, "dipole_e_Å": 0.11, "other_bonds_since_the_reactants": "Si15–H152 formed"}]}, "structures": {"about": "Positions in Å of the reacting groups and the atoms that hold them, with the vacuum along +z. The slab is periodic in its plane, so two bonded atoms may be printed a cell apart. The minima and saddles are r²SCAN+rVV10's.", "the path's start": "Ge11 8.20 7.83 15.75; Ge12 10.58 7.70 14.96; Si15 8.63 11.53 14.96; Ge23 7.76 5.93 14.20; Ge24 11.50 5.62 14.19; Si27 7.85 9.54 14.03; Ge28 11.47 9.74 14.01; Si145 8.31 11.54 17.89; Si146 9.81 9.89 18.62; H147 10.54 9.22 17.52; H148 10.77 10.58 19.52; H149 9.04 8.89 19.40; H150 7.01 11.52 18.62; H151 8.85 12.92 17.87; H152 7.74 11.29 16.45", "the saddle": "Ge11 8.28 7.88 15.56; Ge12 10.75 7.76 15.08; Si15 8.67 11.51 14.96; Ge23 7.77 5.88 14.19; Ge24 11.47 5.61 14.16; Si27 7.86 9.59 13.94; Ge28 11.46 9.78 13.95; Si145 8.36 10.50 17.83; Si146 9.87 8.70 17.70; H147 11.14 8.01 16.69; H148 11.07 9.24 18.40; H149 9.37 7.55 18.50; H150 7.05 10.05 18.39; H151 8.87 11.71 18.53; H152 7.85 11.13 16.48", "the path's end": "Ge11 8.48 7.81 15.35; Ge12 10.97 7.76 15.32; Si15 8.71 11.55 15.00; Ge23 7.78 5.81 14.15; Ge24 11.46 5.68 14.16; Si27 7.87 9.64 13.94; Ge28 11.47 9.74 14.01; Si145 6.94 10.64 17.33; Si146 7.41 8.34 17.41; H147 11.47 7.84 16.77; H148 8.21 8.03 18.63; H149 6.08 7.69 17.53; H150 5.76 10.96 16.49; H151 6.87 11.37 18.63; H152 8.13 11.41 16.66"}, "run_times": ["relaxations with the learned potential PET-MAD and D3(BJ) (144 atoms): 55 s on 8 vCPUs (Intel Xeon).", "r²SCAN+rVV10 relaxation in our DFT code, with the learned potential PET-MAD choosing the steps, 6 runs (144 to 152 atoms): 97 to 253 s each on 16 vCPUs (AMD EPYC).", "r²SCAN+rVV10 single point in our DFT code, with a search for lower electronic states, 9 runs (144 to 152 atoms): 243 to 481 s each on 16 vCPUs (AMD EPYC, Intel Xeon).", "search for the step's paths with the learned potential PET-MAD and D3(BJ), 2 runs (152 to 166 atoms): 2,026 to 2,424 s each on 16 vCPUs (AMD EPYC).", "r²SCAN+rVV10 relaxation of a molecule in our DFT code, with the learned potential PET-MAD choosing the steps (8 atoms): 16 s on 8 vCPUs (AMD EPYC).", "r²SCAN+rVV10 single point of a molecule in our DFT code, with a search for lower electronic states (8 atoms): 25 s on 8 vCPUs (AMD EPYC).", "r²SCAN+rVV10 search for saddles and their ends in our DFT code, with the learned potential PET-MAD choosing the steps (152 atoms): 1,760 s on 16 vCPUs (AMD EPYC).", "rev-vdW-DF2 single point of a molecule in our DFT code, with a search for lower electronic states (8 atoms): 11 s on 8 vCPUs (AMD EPYC).", "RPBE single point of a molecule in our DFT code, with a search for lower electronic states (8 atoms): 6 s on 8 vCPUs (AMD EPYC).", "HSE06-D3(BJ) single point of a molecule in our DFT code, with a search for lower electronic states (8 atoms): 13 s on 8 vCPUs (AMD EPYC).", "rev-vdW-DF2 single point in our DFT code, with a search for lower electronic states (144 atoms): 165 s on 16 vCPUs (AMD EPYC).", "RPBE single point in our DFT code, with a search for lower electronic states (144 atoms): 153 s on 16 vCPUs (AMD EPYC).", "HSE06-D3(BJ) single point in our DFT code, with a search for lower electronic states (144 atoms): 29 s on one H200.", "rev-vdW-DF2 single points on 3 structures in our DFT code, with a search for lower electronic states (152 atoms): 489 s on 16 vCPUs (AMD EPYC).", "RPBE single points on 3 structures in our DFT code, with a search for lower electronic states (152 atoms): 340 s on 16 vCPUs (AMD EPYC).", "HSE06-D3(BJ) single points on 3 structures in our DFT code, with a search for lower electronic states (152 atoms): 82 s on one H200.", "r²SCAN+rVV10 force constants by finite differences in our DFT code, 4 runs (144 to 152 atoms): 1,005 to 3,958 s each on 16 vCPUs (AMD EPYC).", "r²SCAN+rVV10 force constants by finite differences in our DFT code (8 atoms): 80 s on 8 vCPUs (AMD EPYC)."]}